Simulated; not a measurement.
{"material": "amorphous SiO₂/largely crystalline HfO₂ with an oxide layer of 75% Al and 25% Ag", "family": "dipole layers between amorphous silica and largely crystalline hafnia", "design": {"dopant": "Al", "codopant": "Ag", "share": 25}, "added_cations_1e14_per_cm2": {"Ag": 1.81, "Al": 5.44}, "method": "Learned potentials made this structure. NEP89 quenched the two films, and PET-MAD relaxed them, and then, with every mass set to 25 u, melted the middle of the stack at 5000 K, held it at 3200 K for 4.5 ps, cooled it to 1400 K in 9 ps and then to 100 K, and relaxed it. r²SCAN at 500 eV (PAW, Γ point, dipole correction) then relaxed it for up to 12 steps, towards 0.12 eV/Å. Atoms tagged 0 stayed where the potentials put them, and those tagged 2 moved as one body. The undoped stacks' and crystalline oxides' values were calculated beforehand in the DFT code, with the same PAW files. A threshold shift is the vacuum step of a blank, which is the same stack with a layer of HfO₂, less this stack's.", "check_against_measurements": "This method missed its check: for six elements, differences between mean shifts were 0.32 V off, where 0.25 was allowed and predicting no change gives 0.44. That supports a large change's direction, and not its size. The other quantities are unchecked. No measured shift was compared for Ag. Measured with Al alone, in other stacks: +40 mV for each 10¹⁴/cm² (Suarez-Segovia et al., IEEE Electron Device Letters), and +0.12 V for 0.56 nm of its oxide (Zheng et al., IEEE Transactions on Electron Devices, 2022).", "limits": "There is no silicon channel, gate metal or fixed charge, and the layer was put at the interface by hand. The potentials have no explicit long-range electrostatics. PET-MAD's energies favour large dipoles more than r²SCAN's do, so it probably exaggerates differences between layers. The slab's free faces can set its gap. The melt's height is fixed by an assumed volume for each oxide, which the added thickness mostly repeats.", "note": "This is one small glass. Its step scatters from glass to glass by 0.6 to 1.2 V, depending on the layer, so only the mean of many is a prediction. A state's shares are as the DFT code divides it among the atoms, and another division would give other shares.", "zero_of_the_shifts": "The blank only adds HfO₂ to HfO₂, which should shift nothing, yet its vacuum step lies 0.26 ± 0.05 V from that of the stack with no layer, for an unknown cause. So the zero of these shifts is unsure by about that much, and those from the blank were mostly more negative than the measured ones.", "threshold_shift_of_all_cells_V": {"mean": -0.353, "standard_error": 0.078, "cells": 125, "mean_from_the_stack_with_no_layer": -0.095}, "r2SCAN": {"vacuum_step_hafnia_less_silica_eV": -1.202, "slab_gap_eV": 3.294, "highest_filled_state_shares": {"O": 0.43, "Si": 0.01, "Hf": 0.01, "Al": 0.01, "Ag": 0.54}, "lowest_empty_state_shares": {"O": 0.46, "Si": 0.03, "Hf": 0.16, "Al": 0.03, "Ag": 0.32}, "threshold_shift_V": 0.204, "largest_force_left_eV_per_angstrom": 0.078, "dopants": {"Ag": {"effective_coordination_number": 3.37, "oxygen_bond_angstrom": 2.373, "share_of_its_oxygens_on_Si": 0.57, "share_of_its_oxygens_on_Hf": 0.43}, "Al": {"effective_coordination_number": 4.24, "oxygen_bond_angstrom": 1.794, "share_of_its_oxygens_on_Si": 0.25, "share_of_its_oxygens_on_Hf": 0.7}}, "Si_O_Si_bridges": 45, "oxygens_on_one_Si": 6, "O_O_bonds": 0}, "structure_from_the_learned_potentials": {"cell_angstrom": [10.5, 10.5, 29.0], "elements": "O O Si Si Si Si O Si O O O Si O O O O O O O O Si Si Si Si O O O O O O O Si O O O O O O Si O Si O O O Si Si Si Si O O Si Si Si O O O Si O O O O O O Si Si Si O O O O O O Hf O O O Hf O Hf O O Hf Hf O Hf O O O O Hf O Hf Hf O O O O O O O O O O O O O O O O Hf O O Hf Hf O Hf O O O O Hf Hf Hf O Hf Hf Hf Hf O O O O O O Hf O O O O Hf Hf O O Hf Al O Al O Al O O O Ag Al Al O Ag O O Al O O", "tags": "010000111110011101010010010000100010011011011011111011111011000100110000112111222221222122211122112221212111111212222112121212211211222112112121111111111111111111", "positions_angstrom": [[1.488, 1.186, 7.198], [3.7, 1.335, 10.324], [5.208, 3.607, 6.542], [2.001, 6.512, 8.763], [0.108, 1.765, 7.893], [2.524, 10.424, 6.972], [0.17, 3.754, 11.352], [7.94, 1.034, 12.103], [3.162, 3.575, 11.453], [3.746, 1.598, 13.058], [6.876, 2.219, 12.301], [10.142, 4.735, 8.193], [2.964, 9.984, 8.491], [9.596, 9.019, 10.933], [4.872, 9.463, 10.352], [7.011, 6.065, 14.576], [0.076, 7.246, 5.399], [8.407, 7.626, 13.036], [6.92, 10.474, 6.411], [5.426, 10.017, 12.937], [5.449, 0.636, 6.745], [6.545, 5.991, 6.684], [4.098, 4.863, 11.68], [3.738, 6.014, 6.407], [5.057, 3.62, 8.159], [6.551, 3.74, 10.18], [7.717, 6.801, 5.928], [5.443, 2.107, 6.066], [2.614, 6.814, 5.575], [1.752, 9.341, 6.041], [2.165, 7.101, 10.254], [5.653, 4.68, 9.222], [9.348, 0.839, 7.384], [1.266, 7.563, 7.767], [7.64, 7.76, 10.562], [9.539, 5.99, 7.372], [3.376, 6.123, 7.992], [3.343, 8.549, 12.155], [9.433, 4.732, 10.99], [9.103, 8.836, 6.514], [4.917, 8.888, 11.9], [0.217, 1.755, 9.494], [10.342, 3.314, 7.412], [9.407, 1.56, 11.749], [6.75, 3.746, 11.783], [9.23, 7.217, 6.328], [3.089, 1.987, 11.684], [6.875, 7.399, 13.673], [4.59, 5.388, 10.218], [9.116, 4.452, 9.424], [0.219, 2.161, 11.056], [4.172, 0.146, 9.37], [2.354, 7.271, 11.881], [8.177, 4.487, 11.991], [9.839, 6.275, 11.164], [1.028, 7.581, 12.721], [8.992, 7.583, 11.522], [7.96, 9.428, 8.608], [1.52, 1.523, 11.742], [7.443, 0.018, 10.961], [6.523, 4.466, 6.116], [3.907, 4.44, 5.979], [3.986, 0.092, 6.225], [8.114, 9.273, 10.173], [1.427, 7.761, 6.15], [8.323, 10.082, 7.182], [5.466, 4.443, 12.483], [3.191, 5.968, 12.406], [5.176, 6.732, 6.217], [1.083, 5.178, 8.803], [6.45, 5.825, 8.335], [5.37, 0.556, 8.364], [7.641, 0.941, 19.375], [3.491, 5.424, 17.849], [7.426, 4.347, 21.779], [8.759, 5.633, 19.803], [5.361, 4.957, 18.054], [9.138, 7.977, 19.018], [7.427, 8.128, 23.158], [0.431, 6.881, 21.576], [3.926, 4.353, 21.788], [5.677, 5.464, 22.062], [3.925, 8.131, 23.164], [9.412, 0.188, 19.938], [5.677, 0.22, 22.07], [0.426, 4.352, 21.788], [9.176, 1.582, 23.551], [5.622, 0.484, 19.881], [2.175, 1.587, 23.558], [3.926, 2.883, 23.182], [5.677, 1.584, 23.548], [0.526, 8.894, 19.364], [9.911, 6.041, 18.227], [6.285, 3.833, 16.564], [2.177, 9.279, 23.595], [2.176, 4.032, 23.601], [5.508, 8.239, 19.797], [3.2, 10.113, 15.083], [9.173, 4.027, 23.6], [0.429, 9.606, 21.778], [3.919, 1.634, 21.595], [2.36, 5.699, 20.08], [2.175, 6.837, 23.542], [4.082, 8.154, 17.715], [7.425, 1.629, 21.593], [8.905, 2.517, 18.867], [0.612, 0.776, 14.733], [6.926, 1.515, 17.586], [8.524, 10.198, 15.9], [5.314, 9.502, 18.243], [6.656, 8.504, 14.843], [3.914, 6.882, 21.578], [7.285, 7.204, 19.543], [0.428, 8.129, 23.163], [5.678, 9.275, 23.59], [2.176, 0.225, 22.076], [7.426, 9.602, 21.772], [1.958, 0.632, 19.896], [9.098, 7.47, 16.459], [3.925, 9.606, 21.778], [2.04, 0.835, 16.108], [0.426, 2.882, 23.183], [3.708, 1.63, 19.548], [9.178, 6.832, 23.53], [0.478, 2.17, 19.346], [9.176, 5.463, 22.062], [2.176, 5.469, 22.067], [3.518, 7.258, 19.463], [5.738, 5.625, 19.873], [5.68, 4.029, 23.601], [4.836, 3.041, 18.546], [6.739, 6.509, 17.62], [5.675, 6.835, 23.529], [0.428, 1.634, 21.596], [7.426, 2.88, 23.179], [2.382, 8.675, 20.003], [7.372, 9.494, 18.225], [9.175, 9.272, 23.588], [0.148, 9.635, 17.597], [8.222, 3.106, 16.999], [9.178, 0.219, 22.071], [1.032, 7.134, 18.397], [7.425, 6.876, 21.574], [5.103, 2.107, 16.643], [4.376, 0.35, 14.053], [5.784, 7.568, 12.451], [7.747, 6.331, 16.128], [8.196, 0.357, 13.576], [7.073, 10.154, 14.804], [4.054, 0.599, 17.766], [3.302, 2.349, 15.898], [2.35, 3.097, 19.525], [1.158, 9.733, 13.241], [2.152, 4.661, 18.739], [8.977, 9.093, 17.262], [0.466, 4.308, 18.414], [10.481, 7.513, 14.667], [5.746, 0.769, 15.211], [0.928, 1.648, 17.585], [9.414, 0.863, 14.898], [8.78, 5.01, 16.773], [8.921, 2.423, 15.396]]}, "structure_after_r2SCAN": {"cell_angstrom": [10.5, 10.5, 29.0], "elements": "O O Si Si Si Si O Si O O O Si O O O O O O O O Si Si Si Si O O O O O O O Si O O O O O O Si O Si O O O Si Si Si Si O O Si Si Si O O O Si O O O O O O Si Si Si O O O O O O Hf O O O Hf O Hf O O Hf Hf O Hf O O O O Hf O Hf Hf O O O O O O O O O O O O O O O O Hf O O Hf Hf O Hf O O O O Hf Hf Hf O Hf Hf Hf Hf O O O O O O Hf O O O O Hf Hf O O Hf Al O Al O Al O O O Ag Al Al O Ag O O Al O O", "tags": "010000111110011101010010010000100010011011011011111011111011000100110000112111222221222122211122112221212111111212222112121212211211222112112121111111111111111111", "positions_angstrom": [[1.488, 1.186, 7.198], [3.651, 1.393, 10.229], [5.208, 3.607, 6.542], [2.001, 6.512, 8.763], [0.108, 1.765, 7.893], [2.524, 10.424, 6.972], [0.114, 3.644, 11.381], [7.86, 0.958, 12.034], [3.112, 3.552, 11.504], [3.772, 1.455, 12.942], [6.828, 2.179, 12.138], [10.142, 4.735, 8.193], [2.964, 9.984, 8.491], [9.742, 9.033, 10.843], [4.845, 9.563, 10.452], [7.08, 6.032, 14.353], [0.076, 7.246, 5.399], [8.558, 7.687, 12.96], [6.92, 10.474, 6.411], [5.328, 9.906, 13.203], [5.449, 0.636, 6.745], [6.545, 5.991, 6.684], [4.057, 4.84, 11.679], [3.738, 6.014, 6.407], [5.057, 3.62, 8.159], [6.581, 3.768, 10.153], [7.717, 6.801, 5.928], [5.443, 2.107, 6.066], [2.614, 6.814, 5.575], [1.752, 9.341, 6.041], [2.181, 7.132, 10.237], [5.653, 4.68, 9.222], [9.348, 0.839, 7.384], [1.266, 7.563, 7.767], [7.905, 7.616, 10.502], [9.539, 5.99, 7.372], [3.376, 6.123, 7.992], [3.356, 8.517, 12.206], [9.439, 4.682, 10.997], [9.103, 8.836, 6.514], [4.909, 8.916, 11.959], [0.189, 1.714, 9.491], [10.342, 3.314, 7.412], [9.364, 1.418, 11.729], [6.741, 3.744, 11.753], [9.23, 7.217, 6.328], [3.06, 1.953, 11.636], [7.008, 7.374, 13.48], [4.559, 5.349, 10.216], [9.122, 4.442, 9.426], [0.169, 2.068, 11.059], [4.172, 0.146, 9.37], [2.328, 7.289, 11.866], [8.165, 4.482, 11.986], [9.994, 6.174, 11.183], [0.942, 7.649, 12.61], [9.276, 7.569, 11.498], [7.96, 9.428, 8.608], [1.497, 1.454, 11.722], [7.421, -0.179, 10.989], [6.523, 4.466, 6.116], [3.907, 4.44, 5.979], [3.986, 0.092, 6.225], [8.211, 9.17, 10.147], [1.427, 7.761, 6.15], [8.323, 10.082, 7.182], [5.442, 4.414, 12.461], [3.147, 5.965, 12.386], [5.176, 6.732, 6.217], [1.083, 5.178, 8.803], [6.45, 5.825, 8.335], [5.37, 0.556, 8.364], [7.3, 1.326, 19.156], [3.181, 5.75, 17.608], [7.092, 4.783, 21.547], [8.44, 6.084, 19.606], [5.044, 5.292, 17.792], [8.911, 8.414, 18.857], [7.092, 8.564, 22.926], [0.097, 7.317, 21.344], [3.592, 4.788, 21.556], [5.343, 5.899, 21.83], [3.59, 8.566, 22.932], [9.119, 0.641, 19.685], [5.342, 0.655, 21.838], [0.092, 4.788, 21.556], [8.842, 2.018, 23.318], [5.284, 0.888, 19.662], [1.841, 2.022, 23.326], [3.592, 3.318, 22.95], [5.342, 2.02, 23.316], [0.319, 9.312, 19.22], [9.641, 6.429, 18.057], [5.878, 4.101, 16.288], [1.842, 9.715, 23.363], [1.842, 4.467, 23.369], [5.169, 8.628, 19.562], [2.697, 10.08, 14.964], [8.838, 4.463, 23.368], [0.095, 10.042, 21.546], [3.584, 2.069, 21.363], [2.067, 6.067, 19.85], [1.84, 7.272, 23.309], [3.818, 8.494, 17.447], [7.09, 2.065, 21.361], [8.526, 2.912, 18.595], [0.218, 0.851, 14.668], [6.553, 1.846, 17.392], [8.143, 10.41, 15.872], [5.005, 9.875, 17.982], [6.779, 8.368, 14.786], [3.58, 7.318, 21.346], [6.967, 7.646, 19.294], [0.094, 8.565, 22.931], [5.344, 9.711, 23.358], [1.842, 0.661, 21.844], [7.092, 10.038, 21.54], [1.57, 0.967, 19.65], [8.948, 7.762, 16.386], [3.59, 10.042, 21.546], [1.588, 0.842, 16.082], [0.092, 3.318, 22.95], [3.344, 1.98, 19.332], [8.843, 7.268, 23.298], [0.097, 2.56, 19.09], [8.842, 5.898, 21.83], [1.842, 5.905, 21.835], [3.233, 7.608, 19.204], [5.382, 6.013, 19.611], [5.345, 4.464, 23.369], [4.425, 3.366, 18.255], [6.435, 6.88, 17.382], [5.34, 7.271, 23.296], [0.094, 2.07, 21.363], [7.092, 3.316, 22.946], [2.154, 9.052, 19.805], [7.074, 9.776, 18.143], [8.841, 9.708, 23.356], [-0.007, 10.024, 17.371], [7.83, 3.454, 16.722], [8.844, 0.655, 21.839], [0.778, 7.545, 18.22], [7.09, 7.311, 21.342], [4.714, 2.347, 16.428], [4.039, 0.259, 14.145], [5.91, 7.641, 12.291], [7.512, 6.739, 15.929], [7.933, 0.362, 13.542], [6.725, 10.12, 14.687], [3.623, 0.878, 17.622], [2.964, 2.286, 15.587], [2.0, 3.441, 19.342], [0.988, 9.869, 13.099], [1.86, 4.995, 18.543], [8.763, 9.396, 17.188], [0.166, 4.697, 18.239], [10.521, 7.796, 14.715], [5.349, 0.571, 15.403], [0.59, 2.102, 17.326], [9.034, 1.036, 14.856], [8.442, 5.339, 16.673], [8.516, 2.639, 15.169]]}, "run_times": ["melt and quench of 2 cells with the learned potential PET-MAD, 64 runs (162 atoms): 2,179 to 6,500 s each on 4 vCPUs (AMD EPYC, Intel Xeon).", "r²SCAN relaxation, 127 runs (162 atoms): 92 to 948 s each on 16 vCPUs (AMD EPYC, Intel Xeon).", "HSE06 single point, 4 runs (162 atoms): 328 to 1,134 s each on 16 vCPUs (AMD EPYC, Intel Xeon)."]}